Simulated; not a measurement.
{"formula": "AuGaAl", "space_group": "F-43m", "property": "Bader charges", "method": {"name": "r²SCAN, with Bader's analysis of the density", "program": "our DFT code", "known_error": "In our tests on over 100 crystals, our DFT code's and VASP's mean charges of an element differed by 0.01 e in the median, and by about 0.3 e at most, in perchlorates, where our DFT code's match a calculation with all the electrons."}, "notes": ["A Bader charge is not an oxidation state: in a salt it's usually smaller, and in an alloy it also counts how the atoms share the space.", "Our own script averages the atoms' charges, and gives any maximum of the density on a bond between two like atoms of a non-metal or metalloid to those atoms.", "Electrons between the atoms, as in an electride, count as an atom's unless the density has a maximum there.", "The values leave out spin–orbit coupling."], "structure": {"cell": {"a": 6.03}, "sites": [["Au", "4a", 0, 0, 0], ["Ga", "4c", 0.25, 0.25, 0.25], ["Al", "4d", 0.75, 0.75, 0.75]], "relaxed_in": "r²SCAN", "starting_structure": "a calculated one from the Alexandria database"}, "values": {"mean_charges_e": {"Au": -2.35, "Ga": 0.47, "Al": 1.87}, "mean_basin_volumes_Å3": {"Au": 30.8, "Ga": 15.9, "Al": 8.1}}, "ground_state": {"method": "r²SCAN", "program": "our DFT code", "energy_above_hull_meV_per_atom": 3, "magnetic_order": "none"}, "run_times": {"this_property": ["Our DFT code, r²SCAN single point with Bader charges (3 atoms, 16×16×16 k-mesh): 10 s on 4 vCPUs (AMD EPYC)."]}}